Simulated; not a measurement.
{"formula": "Na2RhP2", "space_group": "P4/mbm", "property": "orbital make-up of the electronic states", "method": {"name": "r²SCAN, with Löwdin's projections of the states", "program": "our DFT code", "known_error": "In our tests on 61 crystals, our DFT code and VASP agreed within 0.05 eV on a centre and 1 point on a share nine times in ten, but another choice of orbitals often changes a share by 10 to 60% of itself, and typically moves a centre by 0.1 eV, or by 0.3 for an early metal's d and 0.7 for a metal's p."}, "notes": ["Our DFT code projects the states on free atoms' orbitals, made orthogonal by Löwdin's method, and our own script averages over energy, so counts and shares are approximate.", "A shell's centre is the mean energy of the middle 80% of its filled states, over all its element's atoms, and its marks are the means around their 10% and 90% points. Its count includes its share of the bonds, so a formally empty shell has one too.", "Energies are from the Fermi level, and states are counted down to −12 eV, or −17 for P 3p. A shell may have gaps between its marks, so its centre is a mean and needn't be a level. Weight in a distant band can pull a mark far out, and the centre too.", "Densities of states are of both spins, and are converged to about 5%, except beside narrow peaks and in dips. Those at the Fermi level are averaged over about 0.1 eV, so beside a steep edge they take in its tail.", "The rest of the states lies in shells that aren't named, such as most elements' outer s, or in no orbital, as between the atoms. Most metals' empty p shells aren't projected on, so their neighbours' counts and shares take in part of that weight."], "structure": {"cell": {"a": 5.994, "c": 4.741}, "sites": [["Na", "4g", 0.1812, 0.6812, 0], ["Rh", "2b", 0, 0, 0.5], ["P", "4h", 0.3693, 0.8693, 0.5]], "relaxed_in": "r²SCAN", "starting_structure": "a calculated one from the Open Quantum Materials Database"}, "values": {"filled_shells": {"Rh 4d": {"electrons_per_atom": 8.4, "centre_eV": -2.8, "lower_mark_eV": -5.2, "upper_mark_eV": -1.4}, "P 3p": {"electrons_per_atom": 3.8, "centre_eV": -3.79, "lower_mark_eV": -7.0, "upper_mark_eV": -1.3}}, "states_at_the_fermi_level_per_eV_per_atom": 0.22, "mean_states_per_eV_per_atom_in_ranges_from_the_fermi_level": {"−1.5 to 0 eV": 0.27, "−0.3 to 0 eV": 0.23, "0 to 0.3 eV": 0.23, "0 to 1.5 eV": 0.17}, "shares_at_the_fermi_level_percent": {"P 3p": 53, "Rh 4d": 33, "the rest": 14}, "states_at_the_fermi_level_per_eV_per_atom_of_its_element": {"Rh 4d": 0.37, "P 3p": 0.29}}, "ground_state": {"method": "r²SCAN", "program": "our DFT code", "energy_above_hull_meV_per_atom": 0, "magnetic_order": "none"}, "notes_on_the_results": {"notes": ["Within 1.5 eV of the Fermi level the density of states, per eV and atom and averaged over about 0.1 eV, is highest (0.69) at the lower end of that range. Within 1.5 eV of the Fermi level it is lowest (0.11) at +1.00 eV."]}, "run_times": {"this_property": ["Our DFT code, r²SCAN single point with density of states (10 atoms, 288 k-points, 1,694-point k-mesh for the density of states): 21 s on 16 vCPUs (Intel Xeon)."]}}